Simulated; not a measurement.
{"formula": "Li3RuO4", "space_group": "P2/c", "property": "electric field gradients and quadrupole couplings", "method": {"name": "r²SCAN", "program": "dft", "known_error": "In our tests on 74 crystals, none a known magnet or with a U, 83 quadrupole couplings lay typically 10% from the measured ones, but small ones can be far off, and in four salts with nearly degenerate d orbitals Fe's Mössbauer splittings were mostly 1.6 to 3 times too large."}, "notes": ["The gradients are for atoms at rest. Vzz is the tensor's principal value of largest size. A coupling is the size of eQVzz/h, for the isotope's tabulated quadrupole moment Q (Stone, IAEA, INDC(NDS)-0833, 2021). A site's number counts its element's sites in the structure's order.", "The gradients are those of the magnetic state, whose order, uneven filling of the orbitals or slight distortion can give a site a gradient or an asymmetry that the structure's symmetry forbids. Where it makes a site's atoms differ, the largest is given. An NQR line leaves out the hyperfine field of that order, which would split it.", "The remaining notes are on the crystal's structure and ground state.", "r²SCAN can choose the wrong magnetic order, or give one to a crystal that really has none."], "caution": "Some of these results are doubtful; see the notes after them.", "structure": {"cell": {"a": 5.085, "b": 5.857, "c": 5.077, "beta": 110.24}, "sites": [["Li", "2e", 0, 0.1051, 0.25], ["Li", "2e", 0, 0.6345, 0.25], ["Li", "2f", 0.5, 0.879, 0.25], ["Ru", "2f", 0.5, 0.3553, 0.25], ["O", "4g", 0.2574, 0.1377, 0.0198], ["O", "4g", 0.2748, 0.3893, 0.4939]], "relaxed_in": "r²SCAN", "starting_structure": "a measured one from the Crystallography Open Database"}, "values": {"sites": {"Li1": {"Vzz_1e21_V_per_m2": -0.119, "asymmetry": 0.04, "Vzz_axis": "towards a neighbouring O", "isotope": "7Li", "quadrupole_coupling_size_MHz": 0.115, "highest_NQR_line_MHz": 0.058}, "Li2": {"Vzz_1e21_V_per_m2": 0.144, "asymmetry": 0.15, "Vzz_axis": "towards a neighbouring O", "isotope": "7Li", "quadrupole_coupling_size_MHz": 0.139, "highest_NQR_line_MHz": 0.07}, "Li3": {"Vzz_1e21_V_per_m2": -0.04, "asymmetry": 0.9, "Vzz_axis": "at 50° to its shortest bond (to O)", "isotope": "7Li", "quadrupole_coupling_size_MHz": 0.038, "highest_NQR_line_MHz": 0.022}, "Ru": {"Vzz_1e21_V_per_m2": 1.35, "asymmetry": 0.45, "isotope": "101Ru", "quadrupole_coupling_size_MHz": 15.0, "highest_NQR_line_MHz": 4.35}, "O1": {"Vzz_1e21_V_per_m2": 6.6, "asymmetry": 0.3, "isotope": "17O", "quadrupole_coupling_size_MHz": 4.08, "highest_NQR_line_MHz": 1.2}, "O2": {"Vzz_1e21_V_per_m2": -5.87, "asymmetry": 0.7, "isotope": "17O", "quadrupole_coupling_size_MHz": 3.63, "highest_NQR_line_MHz": 1.01}}}, "ground_state": {"method": "r²SCAN", "program": "dft", "energy_above_hull_meV_per_atom": 0, "magnetic_order": "antiferromagnetic"}, "notes_on_the_results": {"notes": ["Where the asymmetry is near 1, Vzz's sign and axis say little.", "The remaining notes are on the crystal's structure and ground state.", "Without a U, the gap in r²SCAN of a compound with moments on an open d shell can be several times too narrow.", "The ground state leaves out spin–orbit coupling, which is strong on Ru, and can change or remove the moments, and with them the order and any gap."]}, "run_times": {"this_property": ["r²SCAN single point with electric field gradients (32 atoms, 144 k-points, spin-polarised): 21 s on 16 vCPUs (AMD EPYC)."]}}